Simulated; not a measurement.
{"formula": "Eu5Cr2O12", "space_group": "C2/m", "property": "Mössbauer parameters", "of": {"nucleus": "151Eu"}, "method": {"name": "r²SCAN", "program": "dft", "known_error": "In our tests its isomer shifts missed 26 measured ones by 1.3 mm/s on average, of a range of 14."}, "notes": ["The parameters are for atoms at rest. Velocities are for the γ ray of 21.54 keV. The coupling is eQVzz, for the ground level's tabulated quadrupole moment Q of +903 mb (Stone, IAEA, INDC(NDS)-0833, 2021). A site's number counts its element's sites in the structure's order.", "The isomer shift is against EuF₃, from the density at the nucleus by a straight line that is fitted to the measured shifts of 26 sites. It spreads the shifts of Eu(II) about half as widely again as they are measured. For Eu(III) it has held only in oxides and a fluoride. Beside Cl and Br, r²SCAN left that ion partly divalent, and its shift 4 mm/s too low. We haven't compared this nucleus's calculated couplings with measured ones.", "Spin–orbit coupling is left out, which can move the gradients at and beside Eu. In our tests it moved some heavy elements' by next to nothing, and Bi's in Bi₂Se₃ by over half.", "The gradients are those of the magnetic state, whose order, uneven filling of the orbitals or slight distortion can give a site a gradient or an asymmetry that the structure's symmetry forbids.", "In a metal, Eu that is really trivalent or of intermediate valence can come out too nearly divalent, with a shift that is several mm/s too low.", "The line was fitted to shifts from −13.6 to +0.8 mm/s, so one outside that range may be further off.", "The remaining notes are on the crystal's structure and ground state.", "r²SCAN can make the volume of a compound of divalent Eu 5% too small. It also binds trivalent Eu too weakly, by about 0.6 eV for each Eu atom beyond its usual error, in our test against measurement.", "r²SCAN can give a metal moments that are too large, or that the real one lacks, and can choose the wrong order."], "caution": "The crystal's structure or ground state is in some doubt; see the notes after the results.", "structure": {"cell": {"a": 12.355, "b": 5.803, "c": 7.398, "beta": 107.33}, "sites": [["Eu", "2a", 0, 0, 0], ["Eu", "4i", 0.3102, 0, 0.1449], ["Eu", "4i", 0.311, 0, 0.6669], ["Cr", "4h", 0, 0.2403, 0.5], ["O", "4i", 0.0007, 0, 0.6691], ["O", "4i", 0.4998, 0, 0.6754], ["O", "8j", 0.1541, 0.2488, 0.0783], ["O", "8j", 0.1548, 0.261, 0.5763]], "relaxed_in": "r²SCAN", "starting_structure": "a guess, made by putting other elements into another crystal's structure, and relaxing or resizing it with learned potentials"}, "values": {"sites": {"Eu1": {"isomer_shift_mm_per_s": 0.6, "quadrupole_coupling_mm_per_s": null}, "Eu2": {"isomer_shift_mm_per_s": 1.9, "quadrupole_coupling_mm_per_s": null}, "Eu3": {"isomer_shift_mm_per_s": 1.2, "quadrupole_coupling_mm_per_s": null}}, "mean_isomer_shift_mm_per_s": 1.4}, "ground_state": {"method": "r²SCAN", "program": "dft", "energy_above_hull_meV_per_atom": 36, "magnetic_order": "ferromagnetic"}, "notes_on_the_results": {"notes": ["At Eu1 the calculation gives a quadrupole coupling eQVzz of −18.01 mm/s, from Vzz = −14.3 at 38° to its shortest bond (to O) and η = 0.48, with Vzz in 10²¹ V/m².", "At Eu2 the calculation gives a quadrupole coupling eQVzz of −6.89 mm/s, from Vzz = −5.49 at 23° to its shortest bond (to O) and η = 0.34, with Vzz in 10²¹ V/m².", "At Eu3 the calculation gives a quadrupole coupling eQVzz of +4.16 mm/s, from Vzz = +3.31 along b and η = 0.58, with Vzz in 10²¹ V/m².", "No quadrupole coupling is given as a value, since the f shell isn't half full, and this calculation can't be relied on for which of its orbitals are filled.", "No hyperfine field is given, since in our tests at Eu and Gd its contact part was 3 to 8 times the whole measured field.", "The remaining notes are on the crystal's structure and ground state.", "Its Eu has a moment of about 6 μB, which marks it as trivalent, or nearly so. The real trivalent ion has no moment in its ground state, since its orbital moment, which is left out here, cancels its spin. r²SCAN also puts its one empty majority-spin 4f level at or just above the Fermi level, which closes any real gap or makes it far too narrow.", "r²SCAN puts europium's filled 4f states too high, which often closes a gap, and then makes its magnetic order unreliable. In that functional the crystal's electrons nearly fill whole bands, so the real one may well be a semiconductor."]}, "run_times": {"this_property": ["r²SCAN single point with electric field gradients, 2 runs (19 atoms, spin-polarised): 1.7 min (405 k-points) and 11 min (784 k-points) on 16 vCPUs."]}}